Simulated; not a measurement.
{"formula": "La3NiAlS7", "space_group": "P6_3", "property": "surface energy and band edges", "of": {"face": "(1 0 -1 0)", "terminations": ["S, with 2 Ni at 0.77 Å beneath it as cut", "S, with LaS at 0.35 Å beneath it as cut"]}, "method": {"name": "r²SCAN on a slab", "program": "dft", "known_error": "Magnets with a gap are untested, and on ten faces of other crystals ionisation energies were on average 0.8 eV too low in r²SCAN and 0.4 eV off in HSE06, and up to 1.7 and 1.1 too low."}, "notes": ["Those differ slightly, which adds to the error of any difference between the runs, and can by itself fail a check.", "The slab was started in the crystal's magnetic order, and no other was tried at the face.", "The band edges are the crystal's own, and leave out the face's states in the gap, which either side may hold.", "The moments are sizes, for each element's outermost atoms, however deep those lie. Each is within a sphere whose radius is about 0.4 of its atom's shortest bond, so a change in that bond at the face changes the value by that alone.", "The cut parts a slightly buckled plane of atoms, and a face that ends in the whole plane can have very different values.", "The slab's two sides differ, so its energy and stress are their means, and any pair of numbers is in the order of the terminations.", "The slab's atoms weren't shaken in DFT, so any distortion that orders the orbitals at the face may have been missed. In our tests with a U on six faces whose ions have a choice of orbitals, shaking lowered two surface energies, by 12 and 23%.", "The slab is bare and stoichiometric. A learned potential (PET-OMat) chose its cut and starting positions, from which r²SCAN relaxed it, with its middle held. A reconstruction may have been missed.", "The remaining notes are on the crystal's structure and ground state.", "r²SCAN can choose the wrong magnetic order, or give one to a crystal that really has none."], "caution": "Some of these results are doubtful; see the notes after them.", "values": {"mean_surface_energy_J_per_m2": 0.8, "ionisation_energy_eV": [6.28, 5.62], "electron_affinity_eV": [4.6, 3.94], "filled_surface_states_above_valence_top_eV": 0.47, "empty_surface_states_below_conduction_bottom_eV": 0.26, "mean_tensile_surface_stress_averaged_over_directions_N_per_m": 0.2, "outer_atoms_move_out_from_slab_middle_A": [{"S": -0.09}, {"S": -0.08}], "moment_within_spheres_of_topmost_atoms_μB": [{"Ni": 1.19}, {"Ni": 1.39}], "their_moment_within_spheres_in_the_crystal_μB": [{"Ni": 1.39}, {"Ni": 1.39}]}, "structure": {"cell": {"a": 10.134, "c": 6.13}, "sites": [["La", "6c", 0.1439, 0.3736, 0], ["Ni", "2a", 0, 0, 0.3053], ["Al", "2b", "1/3", "2/3", 0.4229], ["S", "2b", "1/3", "2/3", 0.7846], ["S", "6c", 0.0875, 0.2227, 0.5644], ["S", "6c", 0.0999, 0.579, 0.2793]], "relaxed_in": "r²SCAN", "starting_structure": "a calculated one from the Materials Project", "slab": {"atoms": 72, "thickness_A": 26.3, "surface_cell": {"a": 6.13, "b": 10.13, "gamma": 90.0}}}, "ground_state": {"method": "r²SCAN", "program": "dft", "energy_above_hull_meV_per_atom": 0, "magnetic_order": "antiferromagnetic"}, "notes_on_the_results": {"notes": ["A calculation of the band edges in HSE06 failed.", "The surface stress isn't converged with thickness: a thinner slab gives 0.5 N/m.", "The cut breaks 11.3 La–S (2.89 to 3.06 Å) and 6.4 Ni–S (2.46 to 2.53 Å) bonds per nm², besides 1.6 La–S (3.71 Å) contacts, for the two new faces together.", "Another cut of this face gives 0.72 J/m².", "The remaining notes are on the crystal's structure and ground state.", "Without a U, the gap in r²SCAN of a compound with moments on an open d shell can be several times too narrow."]}, "run_times": {"this_property": ["The learned potential PET-OMat, first guess at the structure, which DFT may not use (24 atoms): 16 s on 4 vCPUs (AMD EPYC).", "The learned potential PET-OMat, screening and relaxations of candidate slabs, 6 runs: from 70 s (at most 96 atoms, 1 face) to 6.9 min (at most 96 atoms, 12 faces) on 16 vCPUs, summing to 17 min.", "r²SCAN single point, 26 runs (spin-polarised): from 26 s (24 atoms, 28 k-points) to 7.0 min (24 atoms, 456 k-points) on 16 vCPUs (AMD EPYC), summing to 71 min.", "r²SCAN single point (120 atoms, 24 k-points, spin-polarised, cell with vacuum): 16 min on 32 vCPUs (AMD EPYC).", "r²SCAN single point, 3 runs (24 atoms, spin-polarised): from 33 s (16 k-points) to 71 s (20 k-points) on 4 vCPUs (AMD EPYC), summing to 2.8 min.", "r²SCAN relaxation in a fixed cell, 8 runs (spin-polarised, cell with vacuum): from 90 s (48 atoms, 6 k-points, 6 steps) to 8.3 min (96 atoms, 8 k-points, 7 steps) on 16 vCPUs (AMD EPYC), summing to 28 min.", "r²SCAN single point with band energies, 4 runs (bands at 17 k-points, spin-polarised, cell with vacuum): from 4.8 min (72 atoms, 15 k-points) to 9.3 min (96 atoms, 10 k-points) on 16 vCPUs (AMD EPYC), summing to 28 min.", "r²SCAN single point with band energies (24 atoms, 16 k-points, bands at 1 k-point, spin-polarised): 33 s on 4 vCPUs (AMD EPYC).", "HSE06 single point with band energies (24 atoms, 16 k-points, bands at 2 k-points, spin-polarised): 2.2 min on 16 vCPUs (AMD EPYC).", "HSE06 single point, unfinished (48 atoms, 6 k-points, spin-polarised, cell with vacuum): 5.0 h on 16 vCPUs (AMD EPYC).", "HSE06 single point (48 atoms, 4 k-points, spin-polarised, cell with vacuum): 79 min on 16 vCPUs (AMD EPYC).", "HSE06 single point, 2 runs (72 atoms, spin-polarised, cell with vacuum): 48 min (2 k-points) and 53 min (3 k-points) on 32 vCPUs (AMD EPYC).", "r²SCAN single point, 2 runs (72 atoms, spin-polarised, cell with vacuum): 3.9 min (4 k-points) and 26 min (36 k-points) on 16 vCPUs (AMD EPYC).", "r²SCAN single point, 2 runs (96 atoms, 30 k-points, spin-polarised, cell with vacuum): 1.9 to 2.0 h each on 32 vCPUs (AMD EPYC).", "r²SCAN single point, with its SCF unconverged (96 atoms, 30 k-points, spin-polarised, cell with vacuum): 2.0 h on 32 vCPUs (AMD EPYC).", "r²SCAN single point, out of memory (96 atoms, 30 k-points, spin-polarised, cell with vacuum): 3 s on 32 vCPUs (AMD EPYC).", "Together these used 401 vCPU-hours.", "These runs were for 10 cuts of its faces together."]}}